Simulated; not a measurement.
{"formula": "Gd3GaO", "space_group": "Pm-3m", "property": "electric field gradients and quadrupole couplings", "method": {"name": "r²SCAN", "program": "dft", "known_error": "In our tests on 74 crystals, none a known magnet or with a U, 83 quadrupole couplings lay typically 10% from the measured ones, but small ones can be far off, and in four salts with nearly degenerate d orbitals Fe's Mössbauer splittings were mostly 1.6 to 3 times too large."}, "notes": ["The gradients are for atoms at rest. Vzz is the tensor's principal value of largest size. A coupling is the size of eQVzz/h, for the isotope's tabulated quadrupole moment Q (Stone, IAEA, INDC(NDS)-0833, 2021).", "Spin–orbit coupling is left out, which can move the gradients at and beside Gd. In our tests it moved some heavy elements' by next to nothing, and Bi's in Bi₂Se₃ by over half.", "The gradient at Gd is less sure than the known error says: in our tests on three metals, Gd's was 0.4 to 1.6 times the measured one.", "The gradients are those of the magnetic state, whose order, uneven filling of the orbitals or slight distortion can give a site a gradient or an asymmetry that the structure's symmetry forbids. Where it makes a site's atoms differ, the largest is given. An NQR line leaves out the hyperfine field of that order, which would split it.", "The remaining notes are on the crystal's structure and ground state.", "r²SCAN can choose the wrong magnetic order in a metal."], "caution": "Some of these results are doubtful; see the notes after them.", "structure": {"cell": {"a": 4.755}, "sites": [["Gd", "3c", 0, 0.5, 0.5], ["Ga", "1a", 0, 0, 0], ["O", "1b", 0.5, 0.5, 0.5]], "relaxed_in": "r²SCAN", "starting_structure": "a calculated one, made by putting other elements into a structure from the Materials Project or the Crystallography Open Database and relaxing it with the learned potential PET-OMat"}, "values": {"sites": {"Gd": {"Vzz_1e21_V_per_m2": -13.3, "asymmetry": 0.16, "Vzz_axis": "along ⟨100⟩ (towards a neighbouring O)", "isotope": "155Gd", "quadrupole_coupling_size_MHz": 408, "highest_NQR_line_MHz": 205}, "Ga": {"Vzz_1e21_V_per_m2": 0.73, "asymmetry": 0.0, "isotope": "69Ga", "quadrupole_coupling_size_MHz": 3.01, "highest_NQR_line_MHz": 1.5}, "O": {"Vzz_1e21_V_per_m2": -0.17, "asymmetry": 0.0, "isotope": "17O", "quadrupole_coupling_size_MHz": 0.102, "highest_NQR_line_MHz": 0.031}}}, "ground_state": {"method": "r²SCAN", "program": "dft", "energy_above_hull_meV_per_atom": 55, "magnetic_order": "antiferromagnetic"}, "notes_on_the_results": {"notes": ["At Ga and O, a coarser mesh of k-points may change the gradient by up to a quarter, or by 0.04 × 10²¹ V/m² where it is small.", "The remaining notes are on the crystal's structure and ground state.", "In its magnetic order, a distortion strains the crystal by up to 1.5%, which is averaged out in the structure that is given."]}, "run_times": {"this_property": ["r²SCAN single point with electric field gradients, 2 runs (10 atoms, spin-polarised): 22 s (1,024 k-points) and 34 s (12×12×12 k-mesh) on 16 vCPUs (AMD EPYC)."]}}